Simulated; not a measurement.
{"material": "amorphous Ta₀.₉Sm₀.₁O₂.₄ on monolayer WS₂", "family": "amorphous insulators on monolayer channels", "design": {"channel": "WS2", "host": "Ta", "guest": "Sm", "share": 0.1, "nitrogen": 0}, "what": "one periodic stack of amorphous Ta₀.₉Sm₀.₁O₂.₄ and monolayer WS₂, with two interfaces", "formula": "Sm3Ta27W12H8O76S24", "method": "A stack is periodic, with one perfect trigonal prismatic sheet of 12 formula units between the two faces of a film of the insulator. The film was melted and quenched alone by the learned potential PET-MAD, with every mass set to 25 u, and four hydrogens on each face, which extra anions balance (two H₂O in an oxide). Restraints kept it within 21 Å, the anions apart, and each hydrogen on an anion near its face. That potential, with D3's dispersion, laid the sheet on the film and set the stack's height. Then r²SCAN+rVV10 relaxed its atoms for up to about eight steps at Γ, and r²SCAN at one other k-point lined up the sheet and the film's middle by the potentials at their atoms. The insulator's edges are medians over 6 cells of the glass alone, which PET-MAD quenched and r²SCAN relaxed. They are from PBE0 with 1/ε∞ of exact exchange, in one snapshot of PET-MAD's zero-point and 300 K vibrations. The sheet is cut from the 2H crystal, as r²SCAN+rVV10 relaxes that. Its edges are the free sheet's in HSE06, each moved as spin–orbit coupling moves r²SCAN's. The code is our DFT code, but for the crystal, the spin–orbit shifts and the glass's ε∞, which are VASP's.", "check_against_measurements": {"summary": "This method failed its check, against 20 barriers for holes by photoemission on MoS₂ and WS₂ of one or more layers. A change of insulator was 1.31 eV off (root mean square), where 0.5 was allowed and predicting no change gives 1.28. The values were 1.0 eV off, and the worst, one each of TiO₂ and ZnO, 2.5 eV. Three changes of channel on silica were 0.95 eV off, against 0.57. Six conduction edges by internal photoemission were from 0.4 eV too low to 1.4 eV too high. These figures are from before hydrogen was tethered to the anions in the melt. The channel's gap, which the barrier for electrons subtracts, is unchecked, as are the density, the permittivity and the bonds.", "properties": {}}, "known_limit": "Where our DFT code holds a lanthanide's 4f shell in the core, it uses pslibrary's PAW files with an added f projector. That projector was set by agreement with VASP, so a repeat in VASP isn't wholly independent.", "caveats": ["The barriers rest on the dipoles of the film's faces, which the potential and the assumed amount of hydrogen set, and the standard errors leave that out. The potential feels no long-range field, and nothing keeps a film unpolarised. So a stack's barriers are for the film's middle, between faces whose own can differ by 2 eV. An insulator that is grown on a sheet may meet it quite differently, and its screening of the sheet's gap isn't included.", "A stack has a gap if r²SCAN gives it over 0.3 eV at its one k-point. The others are averaged in, and the mean is unsound if they are the majority.", "The learned potential treated Sm as Y. DFT has Sm with its 4f shell in the core, so the edges leave out any 4f levels.", "By our own rule, a cell is partly crystallised if its cations' strongest Bragg peak is over half a perfect crystal's. Glassy ones have 0.15 to 0.4 of it, and some lie between.", "The hybrid's gaps of these glasses can miss those of real films by about 2 eV either way. Silica's is 9.9 eV against a measured 8.9 (Afanas'ev and Stesmans, 2000).", "The quick quench leaves defects in some films, such as molecules of water, or silicon with under four anions."], "this_stack": {"electron_barrier_ev": 1.024, "hole_barrier_ev": 2.56, "r2scan_gap_at_one_k_point_ev": 2.463}, "mean_of_all_stacks": {"electron_barrier_ev": 0.81, "hole_barrier_ev": 2.774, "percent_with_a_gap": 100.0}, "partly_crystallised": false, "strongest_bragg_peak_of_the_cations": 0.273, "closest_pair_across_without_hydrogen": {"atoms": "S–O", "angstrom": 2.93}, "hydrogens_on_no_anion": 0, "quench_ps": 14.1, "structure_from_learned_potential": {"lattice_angstrom": [[10.97, 0.0, 0.0], [-5.485, 9.5, 0.0], [0.0, 0.0, 25.674]], "sites_fractional": [["W", 0.166, 0.6551, 0.0648], ["S", 0.8321, 0.3194, 0.0041], ["S", 0.8332, 0.3206, 0.1257], ["W", 0.3324, 0.9873, 0.0656], ["S", 0.9992, 0.6543, 0.0041], ["S", 0.9992, 0.654, 0.1259], ["W", 0.1665, 0.1541, 0.0657], ["S", 0.8335, 0.8214, 0.0043], ["S", 0.8317, 0.8189, 0.1256], ["W", 0.3336, 0.487, 0.0648], ["S", 0.0005, 0.1532, 0.0048], ["S", 0.9999, 0.1557, 0.1259], ["W", 0.499, 0.8202, 0.0655], ["S", 0.1665, 0.4872, 0.004], ["S", 0.1657, 0.4874, 0.1243], ["W", 0.4991, 0.3204, 0.0655], ["S", 0.1661, 0.9875, 0.0048], ["S", 0.165, 0.9868, 0.1264], ["W", 0.6656, 0.6533, 0.0649], ["S", 0.3324, 0.3196, 0.0044], ["S", 0.3326, 0.3213, 0.1263], ["W", 0.8336, 0.9871, 0.0657], ["S", 0.4994, 0.6545, 0.0041], ["S", 0.4989, 0.6535, 0.1258], ["W", 0.6658, 0.1538, 0.0654], ["S", 0.3338, 0.8218, 0.0043], ["S", 0.3324, 0.8205, 0.1262], ["W", 0.8327, 0.4872, 0.065], ["S", 0.4988, 0.1536, 0.0049], ["S", 0.4996, 0.1541, 0.1265], ["W", 0.9993, 0.8202, 0.0653], ["S", 0.6655, 0.4864, 0.0041], ["S", 0.6664, 0.4877, 0.1259], ["W", 0.999, 0.32, 0.0646], ["S", 0.6671, 0.9864, 0.0055], ["S", 0.6665, 0.9874, 0.1263], ["O", 0.4335, 0.6303, 0.7607], ["O", 0.0769, 0.9638, 0.8739], ["Sm", 0.9297, 0.8447, 0.4063], ["O", 0.1181, 0.7854, 0.7897], ["O", 0.0213, 0.9878, 0.3417], ["O", 0.3985, 0.6866, 0.6534], ["O", 0.0247, 0.5532, 0.3004], ["O", 0.374, 0.8581, 0.5833], ["Ta", 0.337, 0.5648, 0.282], ["O", 0.9143, 0.0077, 0.6538], ["O", 0.0194, 0.5603, 0.6612], ["O", 0.5734, 0.4727, 0.3183], ["O", 0.2137, 0.6459, 0.3887], ["O", 0.8138, 0.2606, 0.4675], ["Ta", 0.3244, 0.5826, 0.4192], ["O", 0.1886, 0.0279, 0.563], ["O", 0.9482, 0.2603, 0.6916], ["O", 0.8994, 0.5363, 0.5211], ["Ta", 0.4609, 0.8835, 0.5159], ["O", 0.4699, 0.7906, 0.844], ["O", 0.7144, 0.8106, 0.7469], ["O", 0.2101, 0.132, 0.2565], ["O", 0.0119, 0.2101, 0.7863], ["O", 0.7019, 0.4903, 0.6848], ["O", 0.3063, 0.711, 0.2852], ["O", 0.5797, 0.9806, 0.4494], ["O", 0.532, 0.1009, 0.6576], ["O", 0.0337, 0.8449, 0.4774], ["O", 0.3043, 0.489, 0.3472], ["Ta", 0.688, 0.157, 0.6088], ["Ta", 0.751, 0.6713, 0.7094], ["O", 0.2146, 0.2937, 0.8728], ["O", 0.6425, 0.1203, 0.9081], ["O", 0.3816, 0.0036, 0.479], ["O", 0.6849, 0.5668, 0.773], ["Ta", 0.1984, 0.9476, 0.829], ["O", 0.0386, 0.7251, 0.5857], ["O", 0.896, 0.5013, 0.7606], ["O", 0.9199, 0.0979, 0.8865], ["O", 0.8045, 0.3549, 0.604], ["O", 0.1005, 0.4701, 0.5619], ["O", 0.1867, 0.442, 0.461], ["O", 0.8655, 0.8834, 0.5542], ["Ta", 0.935, 0.3285, 0.7587], ["O", 0.2081, 0.4187, 0.2371], ["O", 0.1186, 0.2553, 0.5966], ["Ta", 0.031, 0.8672, 0.547], ["Ta", 0.4101, 0.8766, 0.6584], ["O", 0.6004, 0.3424, 0.4985], ["O", 0.2308, 0.3902, 0.689], ["Sm", 0.7996, 0.0668, 0.4941], ["O", 0.3185, 0.3289, 0.5191], ["O", 0.6218, 0.9505, 0.6387], ["O", 0.2509, 0.732, 0.7099], ["O", 0.525, 0.6396, 0.2603], ["Ta", 0.3707, 0.1485, 0.6725], ["Ta", 0.296, 0.5731, 0.7099], ["O", 0.7172, 0.6739, 0.3781], ["O", 0.7073, 0.8712, 0.3161], ["Ta", 0.6659, 0.3828, 0.7527], ["Ta", 0.6497, 0.9224, 0.3781], ["Ta", 0.7577, 0.9043, 0.6104], ["Ta", 0.6876, 0.6868, 0.3054], ["O", 0.6022, 0.0609, 0.3591], ["O", 0.2137, 0.101, 0.7942], ["O", 0.6995, 0.0128, 0.8102], ["O", 0.2809, 0.9461, 0.6691], ["O", 0.7388, 0.2546, 0.7429], ["O", 0.8546, 0.75, 0.2732], ["O", 0.882, 0.3165, 0.8352], ["O", 0.7568, 0.4756, 0.4103], ["O", 0.116, 0.505, 0.7522], ["Sm", 0.3985, 0.1868, 0.5329], ["O", 0.5833, 0.1094, 0.5497], ["Ta", 0.459, 0.0522, 0.4077], ["O", 0.6974, 0.732, 0.6453], ["Ta", 0.7755, 0.4034, 0.4742], ["Ta", 0.5743, 0.4453, 0.3892], ["O", 0.3631, 0.9669, 0.8613], ["O", 0.3112, 0.9243, 0.3706], ["O", 0.6225, 0.8785, 0.5402], ["Ta", 0.0749, 0.2015, 0.6629], ["O", 0.1484, 0.8518, 0.2776], ["Ta", 0.572, 0.8326, 0.7764], ["O", 0.1929, 0.1337, 0.6862], ["Ta", 0.1556, 0.3311, 0.5234], ["Ta", 0.1509, 0.7284, 0.3333], ["O", 0.0121, 0.7251, 0.3714], ["Ta", 0.0511, 0.656, 0.7267], ["Ta", 0.0882, 0.1466, 0.8407], ["O", 0.5038, 0.907, 0.73], ["O", 0.4854, 0.2378, 0.3973], ["O", 0.6229, 0.3345, 0.8248], ["O", 0.8241, 0.1139, 0.5823], ["O", 0.3707, 0.714, 0.4811], ["O", 0.4601, 0.4961, 0.4241], ["O", 0.4791, 0.2557, 0.7299], ["O", 0.9467, 0.7485, 0.7085], ["O", 0.4974, 0.7487, 0.388], ["Ta", 0.0547, 0.9557, 0.2753], ["O", 0.8026, 0.9569, 0.4214], ["O", 0.9477, 0.9895, 0.2226], ["O", 0.026, 0.1645, 0.4956], ["O", 0.4301, 0.2511, 0.6137], ["Ta", 0.7851, 0.1397, 0.8629], ["Ta", 0.9805, 0.5248, 0.5879], ["H", 0.0417, 0.5139, 0.2699], ["H", 0.8509, 0.9203, 0.2168], ["H", 0.1823, 0.4286, 0.2018], ["H", 0.2067, 0.2149, 0.2463], ["H", 0.4, 0.9011, 0.8575], ["H", 0.548, 0.1001, 0.8995], ["H", 0.6141, 0.3979, 0.8483], ["H", 0.4028, 0.6937, 0.8515]]}, "structure_after_r2scan": {"lattice_angstrom": [[10.97, 0.0, 0.0], [-5.485, 9.5, 0.0], [0.0, 0.0, 25.674]], "sites_fractional": [["W", 0.1537, 0.635, 0.0642], ["S", 0.8198, 0.3, 0.0036], ["S", 0.821, 0.3008, 0.1258], ["W", 0.3203, 0.967, 0.0655], ["S", 0.9866, 0.6345, 0.0034], ["S", 0.9872, 0.6336, 0.1259], ["W", 0.1542, 0.1341, 0.0654], ["S", 0.8206, 0.8011, 0.0038], ["S", 0.8192, 0.799, 0.126], ["W", 0.3208, 0.4669, 0.0644], ["S", 0.988, 0.133, 0.0042], ["S", 0.988, 0.1363, 0.1259], ["W", 0.487, 0.8, 0.0651], ["S", 0.154, 0.4675, 0.0031], ["S", 0.1528, 0.4675, 0.1242], ["W", 0.4869, 0.3004, 0.0653], ["S", 0.1542, 0.9674, 0.0043], ["S", 0.1529, 0.9665, 0.1265], ["W", 0.6534, 0.6336, 0.0647], ["S", 0.3206, 0.2996, 0.0038], ["S", 0.3208, 0.3013, 0.1264], ["W", 0.8212, 0.9673, 0.0655], ["S", 0.4871, 0.634, 0.0035], ["S", 0.4866, 0.633, 0.1259], ["W", 0.6537, 0.1336, 0.0651], ["S", 0.3214, 0.802, 0.0037], ["S", 0.32, 0.7995, 0.1262], ["W", 0.8205, 0.4673, 0.0647], ["S", 0.4862, 0.1334, 0.0045], ["S", 0.4873, 0.1339, 0.1266], ["W", 0.9867, 0.8004, 0.065], ["S", 0.6531, 0.4665, 0.0037], ["S", 0.6543, 0.4677, 0.126], ["W", 0.9866, 0.3001, 0.0641], ["S", 0.6546, 0.9664, 0.0046], ["S", 0.6538, 0.9668, 0.1265], ["O", 0.4365, 0.6374, 0.7609], ["O", 0.083, 0.9769, 0.8736], ["Sm", 0.9266, 0.8215, 0.4034], ["O", 0.1191, 0.795, 0.7896], ["O", 0.0193, 0.9696, 0.337], ["O", 0.3993, 0.6947, 0.6538], ["O", 0.1144, 0.5598, 0.297], ["O", 0.3759, 0.8664, 0.5838], ["Ta", 0.3166, 0.5745, 0.2848], ["O", 0.9137, 0.0144, 0.6549], ["O", 0.0288, 0.5734, 0.6613], ["O", 0.5708, 0.4617, 0.3187], ["O", 0.2285, 0.6632, 0.3914], ["O", 0.8146, 0.2668, 0.4652], ["Ta", 0.329, 0.5863, 0.4207], ["O", 0.1946, 0.0334, 0.5651], ["O", 0.9476, 0.268, 0.6917], ["O", 0.9258, 0.5468, 0.517], ["Ta", 0.4642, 0.8902, 0.5164], ["O", 0.4733, 0.8013, 0.8436], ["O", 0.7152, 0.8191, 0.7439], ["O", 0.2033, 0.102, 0.2499], ["O", 0.0169, 0.22, 0.7856], ["O", 0.7008, 0.4973, 0.6839], ["O", 0.3596, 0.76, 0.2955], ["O", 0.5845, 0.9845, 0.4497], ["O", 0.5316, 0.1078, 0.658], ["O", 0.0386, 0.8513, 0.4784], ["O", 0.3082, 0.4983, 0.3491], ["Ta", 0.6903, 0.167, 0.6094], ["Ta", 0.7546, 0.6805, 0.7076], ["O", 0.2249, 0.3081, 0.8716], ["O", 0.6466, 0.122, 0.908], ["O", 0.3859, 0.0063, 0.4782], ["O", 0.6928, 0.5801, 0.7718], ["Ta", 0.2039, 0.9569, 0.8297], ["O", 0.0208, 0.7299, 0.5876], ["O", 0.8977, 0.5094, 0.7599], ["O", 0.9294, 0.1108, 0.886], ["O", 0.809, 0.3668, 0.6027], ["O", 0.1104, 0.482, 0.5663], ["O", 0.1855, 0.4509, 0.4629], ["O", 0.8713, 0.9032, 0.5529], ["Ta", 0.9357, 0.3377, 0.7589], ["O", 0.215, 0.4236, 0.2363], ["O", 0.119, 0.2581, 0.5983], ["Ta", 0.0323, 0.8788, 0.5477], ["Ta", 0.4116, 0.8847, 0.6588], ["O", 0.6223, 0.3691, 0.5047], ["O", 0.2306, 0.3972, 0.6898], ["Sm", 0.8112, 0.0713, 0.4927], ["O", 0.3338, 0.36, 0.5245], ["O", 0.624, 0.961, 0.6393], ["O", 0.2556, 0.7416, 0.7117], ["O", 0.5036, 0.6251, 0.2607], ["Ta", 0.3709, 0.1558, 0.6725], ["Ta", 0.298, 0.5808, 0.7105], ["O", 0.7001, 0.6707, 0.3749], ["O", 0.6981, 0.8617, 0.312], ["Ta", 0.6667, 0.3923, 0.7519], ["Ta", 0.6547, 0.9181, 0.3755], ["Ta", 0.7583, 0.9133, 0.6105], ["Ta", 0.6694, 0.6727, 0.3], ["O", 0.6083, 0.0596, 0.3589], ["O", 0.2228, 0.1119, 0.7948], ["O", 0.707, 0.0204, 0.8089], ["O", 0.2814, 0.9526, 0.67], ["O", 0.7395, 0.265, 0.7418], ["O", 0.8391, 0.7334, 0.2685], ["O", 0.8803, 0.3219, 0.8341], ["O", 0.7691, 0.5027, 0.413], ["O", 0.1172, 0.5146, 0.753], ["Sm", 0.4051, 0.202, 0.5308], ["O", 0.5853, 0.1179, 0.5504], ["Ta", 0.4723, 0.0583, 0.4083], ["O", 0.6994, 0.7387, 0.6428], ["Ta", 0.7873, 0.4163, 0.474], ["Ta", 0.5801, 0.4544, 0.3901], ["O", 0.3694, 0.9764, 0.8618], ["O", 0.3167, 0.9413, 0.3687], ["O", 0.6254, 0.8864, 0.542], ["Ta", 0.0752, 0.2075, 0.6648], ["O", 0.1375, 0.8284, 0.272], ["Ta", 0.5747, 0.8407, 0.7758], ["O", 0.1926, 0.1388, 0.6878], ["Ta", 0.1646, 0.3483, 0.5269], ["Ta", 0.1881, 0.7567, 0.3329], ["O", 0.0237, 0.7135, 0.3651], ["Ta", 0.0553, 0.6662, 0.7277], ["Ta", 0.0978, 0.1602, 0.8402], ["O", 0.5063, 0.9173, 0.7306], ["O", 0.509, 0.2465, 0.4037], ["O", 0.6229, 0.3458, 0.8239], ["O", 0.8257, 0.124, 0.5834], ["O", 0.375, 0.7179, 0.4844], ["O", 0.4559, 0.4907, 0.4255], ["O", 0.4793, 0.2653, 0.7293], ["O", 0.9502, 0.7565, 0.7072], ["O", 0.5071, 0.7506, 0.3953], ["Ta", 0.0407, 0.9335, 0.2702], ["O", 0.811, 0.9588, 0.4169], ["O", 0.932, 0.9853, 0.2252], ["O", 0.0449, 0.1792, 0.4978], ["O", 0.4315, 0.2606, 0.6143], ["Ta", 0.7897, 0.1445, 0.8625], ["Ta", 0.9843, 0.5346, 0.5887], ["H", 0.043, 0.5263, 0.2704], ["H", 0.8309, 0.9373, 0.2263], ["H", 0.1714, 0.4269, 0.2039], ["H", 0.2152, 0.1934, 0.2424], ["H", 0.4029, 0.908, 0.8567], ["H", 0.5491, 0.0909, 0.899], ["H", 0.6107, 0.4045, 0.8486], ["H", 0.4135, 0.7043, 0.8535]]}, "definitions": "The barrier for holes is the channel's valence edge less the insulator's, and that for electrons is the insulator's conduction edge less the channel's. By our own rule, the glass's valence edge passes over one filled level for every 20 anions, which in oxides usually puts it 0.2 to 0.7 eV under the highest, and with nitrogen can put it further. Its conduction edge passes over up to as many empty levels that are spread over fewer than ten atoms.", "run_times": ["r²SCAN and HSE06 on the channel in our DFT code, 2 runs (3 to 12 atoms): 22 to 28 s each on 16 vCPUs (AMD EPYC, Intel Xeon).", "melt, quench and vibrations of the glass with PET-MAD, 6 runs (102 atoms): 1,715 to 2,418 s each on 4 vCPUs (AMD EPYC).", "r²SCAN relaxation of the glass in our DFT code, 6 runs (102 atoms): 250 to 516 s each on 16 vCPUs (AMD EPYC, Intel Xeon).", "levels of the glass in our DFT code, once with HSE06 and twice with dielectric-dependent PBE0, 6 runs (102 atoms): 305 to 469 s each on 16 vCPUs (AMD EPYC, Intel Xeon).", "melt and quench of the film with PET-MAD, 16 runs (114 atoms): 1,420 to 2,032 s each on 4 vCPUs (AMD EPYC).", "relaxation of the sheet on the film with PET-MAD and D3, 16 runs (150 atoms): 316 to 597 s each on 4 vCPUs (AMD EPYC).", "r²SCAN+rVV10 relaxation of the stack in our DFT code, 16 runs (150 atoms): 61 to 243 s each on 16 vCPUs (AMD EPYC, Intel Xeon)."]}